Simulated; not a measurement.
{"formula": "Li6NiO4", "space_group": "Pmmn", "property": "band gap", "method": {"name": "HSE06, without phonons or spin–orbit coupling", "program": "dft", "known_error": "In our tests on 44 magnetic insulators of 3d metals, HSE06 missed the measured gap, mostly an edge of absorption, by 0.7 eV on average, and was usually too wide."}, "notes": ["Whether the gap is direct is judged in the zone of the magnetic cell, which is twice as large as the crystal's primitive cell and folds its bands.", "Excitations within a partly filled d shell can absorb light far below this gap.", "The remaining notes are on the crystal's structure and ground state.", "r²SCAN+U can choose the wrong magnetic order, or give one to a crystal that really has none.", "With a U, an order of the d orbitals can distort a crystal far more than it really does."], "values": {"band_gap_eV": 3.99, "gap_type": "direct", "least_direct_gap_eV": 3.99, "sizes_of_the_largest_moments_within_atomic_spheres_μB": {"Ni": 1.64}}, "structure": {"origin_choice": 2, "cell": {"a": 6.407, "b": 6.603, "c": 4.593}, "sites": [["Li", "2a", 0.25, 0.25, 0.2003], ["Li", "2a", 0.25, 0.25, 0.7007], ["Li", "8g", 0.0313, 0.5311, 0.7529], ["Ni", "2b", 0.25, 0.75, 0.2702], ["O", "4e", 0.25, 0.0189, 0.4601], ["O", "4f", 0.01, 0.25, 0.9633]], "relaxed_in": "r²SCAN+U (U = 2.4 eV on Ni)", "starting_structure": "a calculated one from the Alexandria database"}, "ground_state": {"method": "r²SCAN+U", "program": "dft", "energy_above_hull_meV_per_atom": 38, "band_gap_eV": 2.98, "magnetic_order": "antiferromagnetic"}, "notes_on_the_results": {"notes": ["The remaining notes are on the crystal's structure and ground state.", "The crystal's relaxation began in space group P4_2/nmc with 22 atoms in the primitive cell, and didn't keep that symmetry."]}, "run_times": {"this_property": ["HSE06 single point with band energies (44 atoms, 3×3×3 k-mesh, bands at 6 k-points, spin-polarised): 2.2 min on 16 vCPUs (Intel Xeon)."]}}